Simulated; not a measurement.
{"material": "amorphous Ti₆₉Al₂₅B₆", "family": "amorphous metals", "design": {"base": "Ti", "second": "B", "second_percent": 6, "third": "Al", "third_percent": 25, "fourth": null, "fourth_percent": 0}, "nominal_atomic_percent": {"Al": 25.0, "B": 6.0, "Ti": 69.0}, "method": "One cell of this glass, which learned potentials quenched from the melt and DFT then relaxed. One cell's values scatter about the glass's. So fast a quench leaves more disorder than a real glass has, and the composition may really crystallise or unmix. VASP then calculated the cells in r²SCAN at one k-point, without spin. A cell counts as relaxed if no force is over 0.15 eV/Å. A learned potential proposes how the ions follow a strain, and directions in which it slides are pinned. That can leave one cell's modulus a fifth too high. The moduli are Voigt's averages, an upper bound. Neighbours are counted within the mean of their solid-angle shells (but within 0.4 Å of the sum of their covalent radii for a pair of B or P with B, Si, P or Ge), and their means are over the atoms. The mean bond length is over all those pairs. The check against measurements used each kind of bond's median instead, and not this mean. The formation energy is from the elements' crystals and molecules, whose runs had their own cutoff and k-meshes, with no correction.", "check_against_measurements": {"summary": "Against measurements on amorphous metals, this method's mean error, and its root-mean-square error in a change, were: density 3% high and 9% (31 cases); Young's modulus 9% low and 17% (58 cases, and 2 with no value). Over amorphous materials of all sorts, they were 1% high and 2% for 50 bond lengths, and 1% high and 13% for 53 coordination numbers. No formation energy or thermal conductivity was compared. Magnetisations were compared almost only for alloys rich in Fe, Co and Ni. The spins start parallel, so a dilute alloy can keep a moment here and really be no ferromagnet, as Co₄₅Y₅₅ did, with 0.12 T.", "properties": {"density": {"bar": "missed, with an error in a change of 9%, against a bar of 5.5% and 80% for predicting no change", "least_change_taken_as_resolved": "10%"}, "Young's modulus": {"bar": "missed, with an error in a change of 17% (20% among films), against a bar of 11% and 81% for predicting no change", "least_change_taken_as_resolved": "22%"}}}, "atoms_in_the_cell": {"Al": 24, "B": 6, "Ti": 67}, "density_g_per_cm3": 4.148, "youngs_modulus_gpa": null, "mean_coordination": 11.979, "mean_bond_length_angstrom": 2.863, "formation_energy_ev_per_atom": -0.144, "bulk_modulus_gpa": null, "shear_modulus_gpa": null, "failures": [], "structure_from_the_learned_potential": {"cubic_cell_side_angstrom": 11.645, "positions_angstrom": {"Al": [[8.873, 10.983, 5.136], [11.261, 8.063, 3.964], [10.672, 0.269, 7.411], [10.32, 1.636, 5.116], [2.354, 5.774, 9.817], [9.546, 5.044, 9.602], [0.27, 1.418, 9.419], [1.962, 8.69, 5.234], [10.983, 5.396, 5.368], [6.217, 10.553, 8.381], [2.394, 11.299, 5.158], [4.226, 7.399, 5.171], [2.987, 7.868, 11.272], [7.188, 9.788, 3.335], [0.055, 3.279, 1.774], [8.385, 5.684, 4.352], [5.625, 10.831, 10.989], [3.209, 3.642, 11.073], [4.076, 6.254, 1.863], [8.368, 3.443, 5.858], [8.45, 7.874, 2.184], [10.06, 8.765, 0.174], [6.009, 2.41, 6.382], [3.976, 4.939, 4.193]], "B": [[6.097, 8.751, 5.037], [5.287, 2.02, 2.43], [9.617, 1.473, 8.969], [11.16, 9.676, 8.095], [1.386, 11.347, 10.36], [0.963, 4.0, 6.559]], "Ti": [[1.673, 6.382, 3.571], [0.807, 8.099, 1.421], [6.068, 5.366, 6.19], [0.692, 9.207, 10.22], [4.538, 10.06, 4.066], [0.089, 5.741, 8.149], [3.001, 1.231, 9.608], [6.59, 8.043, 7.109], [8.089, 0.854, 7.328], [9.525, 4.367, 0.554], [7.871, 3.158, 8.55], [6.785, 5.964, 8.879], [11.498, 11.122, 0.631], [1.57, 1.562, 0.295], [11.434, 10.471, 5.374], [10.633, 3.186, 7.575], [0.835, 1.165, 3.412], [7.389, 1.237, 3.976], [1.708, 5.444, 1.007], [6.361, 3.745, 3.796], [9.421, 3.467, 3.245], [7.813, 9.302, 10.254], [5.068, 5.933, 10.945], [7.587, 5.217, 1.814], [5.27, 4.029, 1.309], [8.942, 6.088, 7.117], [1.173, 3.727, 4.336], [1.176, 10.195, 2.934], [8.884, 9.718, 7.548], [2.121, 5.954, 6.304], [3.423, 3.404, 6.315], [3.189, 0.442, 2.35], [1.863, 3.489, 8.46], [6.15, 7.031, 3.435], [10.671, 6.0, 2.295], [8.293, 10.825, 0.877], [4.125, 9.468, 6.875], [8.574, 8.244, 5.091], [11.546, 6.564, 10.998], [6.314, 10.959, 5.773], [5.76, 8.556, 0.919], [7.761, 0.742, 10.26], [1.471, 10.883, 7.902], [4.249, 1.597, 4.421], [3.271, 8.582, 2.423], [4.687, 1.568, 0.196], [6.956, 3.86, 10.826], [5.751, 11.492, 1.987], [5.372, 8.267, 9.761], [7.417, 2.252, 1.369], [4.814, 3.972, 8.799], [9.844, 1.042, 2.323], [1.204, 1.671, 6.459], [4.293, 6.589, 7.998], [7.97, 6.805, 11.306], [2.945, 10.559, 0.34], [1.856, 8.108, 8.16], [10.051, 10.032, 2.827], [2.973, 3.177, 2.264], [3.966, 0.63, 7.136], [11.157, 7.929, 6.642], [9.895, 2.084, 11.174], [5.718, 1.467, 9.046], [3.417, 10.201, 9.381], [0.334, 3.96, 10.687], [9.932, 7.881, 9.13], [10.144, 10.888, 9.843]]}}, "structure_relaxed_by_dft": {"cubic_cell_side_angstrom": 11.62, "positions_angstrom": {"Al": [[8.88, 11.028, 5.106], [11.204, 7.969, 3.974], [10.655, 0.372, 7.333], [10.34, 1.688, 5.078], [2.336, 5.756, 9.688], [9.525, 5.087, 9.605], [0.273, 1.421, 9.379], [1.934, 8.65, 5.299], [11.044, 5.316, 5.299], [6.166, 10.625, 8.438], [2.352, 11.252, 5.107], [4.064, 7.349, 4.927], [2.926, 7.833, 11.196], [7.197, 9.736, 3.386], [0.023, 3.156, 1.673], [8.406, 5.679, 4.296], [5.602, 10.852, 11.0], [3.279, 3.663, 10.947], [3.961, 6.332, 1.842], [8.359, 3.443, 5.847], [8.54, 7.808, 2.248], [10.083, 8.779, 0.165], [5.969, 2.637, 6.404], [4.077, 4.893, 4.123]], "B": [[6.042, 8.38, 5.28], [5.258, 1.993, 2.446], [9.625, 1.423, 8.981], [11.167, 9.575, 8.124], [1.418, 11.387, 10.302], [0.949, 3.989, 6.461]], "Ti": [[1.669, 6.245, 3.616], [0.84, 8.002, 1.433], [6.119, 5.834, 6.043], [0.706, 9.274, 10.276], [4.532, 9.969, 4.195], [0.054, 5.638, 8.032], [3.034, 1.288, 9.477], [6.904, 8.14, 7.514], [7.985, 0.882, 7.337], [9.475, 4.292, 0.54], [7.949, 3.107, 8.596], [6.842, 5.771, 8.808], [11.498, 11.197, 0.671], [1.686, 1.594, 0.161], [11.404, 10.348, 5.413], [10.632, 3.179, 7.566], [0.477, 0.909, 3.199], [7.048, 1.15, 4.146], [1.657, 5.382, 0.973], [6.437, 3.699, 3.793], [9.41, 3.463, 3.231], [7.8, 9.369, 10.194], [5.068, 5.985, 10.906], [7.531, 5.219, 1.757], [5.216, 4.083, 1.348], [8.986, 6.017, 7.064], [1.184, 3.487, 4.234], [1.221, 10.06, 2.953], [8.932, 9.871, 7.577], [2.198, 6.045, 6.429], [3.364, 3.458, 6.266], [3.082, 0.482, 2.372], [1.8, 3.454, 8.399], [6.122, 7.004, 3.344], [10.695, 5.886, 2.307], [8.222, 10.686, 0.881], [4.249, 9.219, 6.857], [8.525, 8.213, 5.177], [11.575, 6.598, 10.916], [6.396, 10.667, 5.857], [5.897, 8.571, 0.974], [7.76, 0.741, 10.298], [1.443, 10.861, 7.867], [4.144, 1.678, 4.453], [3.364, 8.746, 2.318], [4.611, 1.572, 0.239], [6.818, 3.891, 10.841], [5.649, 11.381, 2.039], [5.348, 8.363, 9.87], [7.3, 2.298, 1.355], [4.764, 4.093, 8.669], [9.423, 0.973, 2.43], [1.24, 1.663, 6.368], [4.354, 6.705, 8.082], [7.951, 6.854, 11.245], [2.968, 10.571, 0.261], [1.826, 8.118, 8.206], [10.096, 10.008, 2.797], [3.021, 3.203, 2.196], [4.081, 0.645, 6.996], [11.156, 7.829, 6.633], [9.915, 1.997, 11.223], [5.679, 1.579, 9.053], [3.453, 10.288, 9.271], [0.289, 3.939, 10.607], [9.81, 7.87, 9.115], [10.202, 10.894, 9.812]]}}, "notes_on_the_results": {"why_null": "Values of youngs_modulus_gpa, bulk_modulus_gpa and shear_modulus_gpa that aren't known to be sound are left out."}, "run_times": ["melt and quench on the learned potential PET-MAD-S 1.6, 6 runs (97 to 103 atoms): 4,488 to 9,000 s each on 4 vCPUs (AMD EPYC).", "r²SCAN relaxation in VASP, 6 runs (97 to 103 atoms): 1,100 to 2,655 s each on 16 vCPUs (AMD EPYC, Intel Xeon).", "r²SCAN elastic constants in VASP, with no result, 2 runs: 366 to 1,461 s each on 16 vCPUs (AMD EPYC, Intel Xeon).", "r²SCAN elastic constants in VASP, 4 runs (97 to 103 atoms): 1,142 to 3,169 s each on 16 vCPUs (AMD EPYC, Intel Xeon)."]}